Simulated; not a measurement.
{"formula": "Ti4ZnGa3", "space_group": "Fmmm", "property": "Bader charges", "method": {"name": "r²SCAN, with Bader's analysis of the density", "program": "our DFT code", "known_error": "In our tests on over 100 crystals, our DFT code's and VASP's mean charges of an element differed by 0.01 e in the median, and by about 0.3 e at most, in perchlorates, where our DFT code's match a calculation with all the electrons."}, "notes": ["A Bader charge is not an oxidation state: in a salt it's usually smaller, and in an alloy it also counts how the atoms share the space.", "Our own script averages the atoms' charges, and gives any maximum of the density on a bond between two like atoms of a non-metal or metalloid to those atoms.", "Electrons between the atoms, as in an electride, count as an atom's unless the density has a maximum there."], "structure": {"cell": {"a": 5.619, "b": 7.8, "c": 11.215}, "sites": [["Ti", "16j", 0.25, 0.25, 0.1248], ["Zn", "4a", 0, 0, 0], ["Ga", "4b", 0, 0, 0.5], ["Ga", "8i", 0, 0, 0.2478]], "relaxed_in": "r²SCAN", "starting_structure": "a calculated one from the Alexandria database"}, "values": {"mean_charges_e": {"Ti": 0.96, "Zn": -0.83, "Ga": -1.01}, "mean_basin_volumes_Å3": {"Ti": 12.0, "Zn": 17.3, "Ga": 19.2}}, "ground_state": {"method": "r²SCAN", "program": "our DFT code", "energy_above_hull_meV_per_atom": 12, "magnetic_order": "none"}, "run_times": {"this_property": ["Our DFT code, r²SCAN single point with Bader charges (8 atoms, 800 k-points): 34 s on 4 vCPUs (AMD EPYC)."]}}